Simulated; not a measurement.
{"formula": "NaN3", "space_group": "R-3m", "property": "spin–orbit splittings at the band edges", "method": {"name": "r²SCAN with spin–orbit coupling", "program": "dft", "known_error": "In our tests on 11 semiconductors with no atom heavier than tellurium, r²SCAN's split-off energies were typically 5% under the measured ones (in Carrier and Wei, arXiv:cond-mat/0403409), while its gaps are usually too narrow, and its spin splittings have had only one test against measurement (Sakano et al., arXiv:1205.3005)."}, "notes": ["The bands, and so the gap, were made self-consistent with spin–orbit coupling, with no atom moved.", "The crystal has an inversion, which with time reversal keeps every level twofold, so no band's spins are split.", "Coordinates of k are in the reciprocal axes of the conventional cell.", "The remaining notes are on the crystal's structure and ground state.", "r²SCAN makes azides too stable beside N₂. So an azide can seem stable though the real one would release energy by giving off N₂.", "The gap in r²SCAN is typically 20 to 30% too narrow, by our tests."], "values": {"r²SCAN_gap_without_the_coupling_eV": 4.48, "r²SCAN_gap_with_the_coupling_eV": 4.47, "valence_top_at": "zone-boundary point k = (0, 0, 1.5)", "conduction_bottom_at": "zone-boundary point k = (0.5, 0, 0.5)", "valence_spin_splitting_meV": 0, "valence_spin_splitting_coefficient_α_eV_Å": 0, "conduction_spin_splitting_meV": 0, "conduction_spin_splitting_coefficient_α_eV_Å": 0}, "structure": {"cell": {"a": 3.61, "c": 15.253}, "sites": [["Na", "3a", 0, 0, 0], ["N", "3b", 0, 0, 0.5], ["N", "6c", 0, 0, 0.4231]], "relaxed_in": "r²SCAN", "starting_structure": "a calculated one from the Materials Project"}, "ground_state": {"method": "r²SCAN", "program": "dft", "energy_above_hull_meV_per_atom": 0, "magnetic_order": "none"}, "notes_on_the_results": {"notes": ["Without the coupling, neither edge is a threefold level that lies clear of the other bands, so no split-off energy is given.", "The remaining notes are on the crystal's structure and ground state.", "The crystal's relaxation began in space group R3m with 4 atoms in the primitive cell, and ended within 0.03 Å of the higher symmetry of space group R-3m."]}, "run_times": {"this_property": ["r²SCAN+SOC single point with band energies (4 atoms, 196 k-points, with a search for the band edges over many further k-points): 9 s on 4 vCPUs (AMD EPYC)."]}}